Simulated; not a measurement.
{"formula": "Sc3HfAu4", "space_group": "R-3m", "property": "Bader charges", "method": {"name": "r²SCAN, with Bader's analysis of the density", "program": "our DFT code", "known_error": "In our tests on over 100 crystals, our DFT code's and VASP's mean charges of an element differed by 0.01 e in the median, and by about 0.3 e at most, in perchlorates, where our DFT code's match a calculation with all the electrons."}, "notes": ["Sites are numbered by element in the order of the structure's list, and are given only where an element's atoms differ by 0.05 e or more.", "A Bader charge is not an oxidation state: in a salt it's usually smaller, and in an alloy it also counts how the atoms share the space.", "Our own script averages the atoms' charges, and gives any maximum of the density on a bond between two like atoms of a non-metal or metalloid to those atoms.", "Electrons between the atoms, as in an electride, count as an atom's unless the density has a maximum there.", "The values leave out spin–orbit coupling."], "structure": {"cell": {"a": 4.791, "c": 23.47}, "sites": [["Sc", "3a", 0, 0, 0], ["Sc", "6c", 0, 0, 0.2526], ["Hf", "3b", 0, 0, 0.5], ["Au", "6c", 0, 0, 0.1287], ["Au", "6c", 0, 0, 0.3775]], "relaxed_in": "r²SCAN", "starting_structure": "a calculated one from the Alexandria database"}, "values": {"mean_charges_e": {"Sc": 1.65, "Hf": 1.78, "Au": -1.68}, "charges_of_unlike_sites_e": {"Au1": -1.62, "Au2": -1.75}, "mean_basin_volumes_Å3": {"Sc": 11.0, "Hf": 14.0, "Au": 27.1}}, "ground_state": {"method": "r²SCAN", "program": "our DFT code", "energy_above_hull_meV_per_atom": 46, "magnetic_order": "none"}, "run_times": {"this_property": ["Our DFT code, r²SCAN single point with Bader charges (8 atoms, 784 k-points): 29 s on 4 vCPUs (AMD EPYC)."]}}